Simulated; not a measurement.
{"formula": "KEuS2", "space_group": "R-3m", "property": "Mössbauer parameters", "of": {"nucleus": "151Eu"}, "method": {"name": "r²SCAN+rVV10", "program": "dft", "known_error": "In our tests its isomer shifts missed 26 measured ones by 1.3 mm/s on average, of a range of 14."}, "notes": ["The parameters are for atoms at rest. Velocities are for the γ ray of 21.54 keV. The coupling is eQVzz, for the ground level's tabulated quadrupole moment Q of +903 mb (Stone, IAEA, INDC(NDS)-0833, 2021).", "The isomer shift is against EuF₃, from the density at the nucleus by a straight line that is fitted to the measured shifts of 26 sites. It spreads the shifts of Eu(II) about half as widely again as they are measured. For Eu(III) it has held only in oxides and a fluoride. Beside Cl and Br, r²SCAN left that ion partly divalent, and its shift 4 mm/s too low. We haven't compared this nucleus's calculated couplings with measured ones.", "Spin–orbit coupling is left out, which can move the gradients at and beside Eu. In our tests it moved some heavy elements' by next to nothing, and Bi's in Bi₂Se₃ by over half.", "The gradients are those of the magnetic state, whose order, uneven filling of the orbitals or slight distortion can give a site a gradient or an asymmetry that the structure's symmetry forbids.", "In a metal, Eu that is really trivalent or of intermediate valence can come out too nearly divalent, with a shift that is several mm/s too low.", "The remaining notes are on the crystal's structure and ground state.", "r²SCAN can make the volume of a compound of divalent Eu 5% too small. It also binds trivalent Eu too weakly, by about 0.6 eV for each Eu atom beyond its usual error, in our test against measurement."], "caution": "The crystal's structure or ground state is in some doubt; see the notes after the results.", "structure": {"cell": {"a": 4.16, "c": 21.511}, "sites": [["K", "3a", 0, 0, 0], ["Eu", "3b", 0, 0, 0.5], ["S", "6c", 0, 0, 0.2352]], "relaxed_in": "r²SCAN+rVV10", "starting_structure": "a measured one from the Crystallography Open Database"}, "values": {"sites": {"Eu": {"isomer_shift_mm_per_s": -1.9, "quadrupole_coupling_mm_per_s": null}}}, "ground_state": {"method": "r²SCAN+rVV10", "program": "dft", "energy_above_hull_meV_per_atom": 20, "magnetic_order": "ferromagnetic", "kind_of_order_is_decided_in_this_method": false}, "notes_on_the_results": {"notes": ["At Eu the calculation gives a quadrupole coupling eQVzz of +6.78 mm/s, from Vzz = +5.39 along c and η = 0, with Vzz in 10²¹ V/m².", "No quadrupole coupling is given as a value, since the f shell isn't half full, and this calculation can't be relied on for which of its orbitals are filled.", "No hyperfine field is given, since in our tests at Eu and Gd its contact part was 3 to 8 times the whole measured field.", "The remaining notes are on the crystal's structure and ground state.", "Its Eu has a moment of about 6 μB, which marks it as trivalent, or nearly so. The real trivalent ion has no moment in its ground state, since its orbital moment, which is left out here, cancels its spin. r²SCAN+rVV10 also puts its one empty majority-spin 4f level at or just above the Fermi level, which closes any real gap or makes it far too narrow.", "The magnetic order is undecided, since the lowest states are too close to rank with confidence.", "r²SCAN puts europium's filled 4f states too high, which often closes a gap, and then makes its magnetic order unreliable. In that functional the crystal's electrons nearly fill whole bands, so the real one may well be a semiconductor.", "r²SCAN+rVV10 can choose the wrong magnetic order in a metal."]}, "run_times": {"this_property": ["r²SCAN+rVV10 single point with electric field gradients, 2 runs (4 atoms, spin-polarised): 43 s (4,000 k-points) and 88 s (10,800 k-points) on 16 vCPUs (AMD EPYC)."]}}